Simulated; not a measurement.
{"formula": "MgCdTe2", "space_group": "R3m", "property": "band gap under pressure", "method": {"name": "r²SCAN+rVV10, from cells of slightly less and more volume with the shape and atoms relaxed, at 0 K", "program": "dft", "known_error": "In our tests of r²SCAN on nine mostly stiff crystals without moments, the gap's dE/d ln V was on average 1.0 eV from the measured one and its dE/dP 7 meV per GPa, though a soft crystal's error per GPa can be many times that."}, "notes": ["The slopes leave out spin–orbit coupling, which can change them.", "The remaining notes are on the crystal's structure and ground state.", "The gap in r²SCAN+rVV10 is typically 20 to 30% too narrow, by our tests.", "With spin–orbit coupling a gap in r²SCAN+rVV10 is usually too narrow, so it needn't be nearer the real one than the gap without."], "values": {"gap_slope_with_pressure_meV_per_GPa": 85.4, "gap_slope_with_log_volume_eV": -3.46, "least_direct_gap_slope_with_log_volume_eV": -3.46, "hydrostatic_bulk_modulus_GPa": 40.5}, "structure": {"cell": {"a": 4.585, "c": 22.402}, "sites": [["Mg", "3a", 0, 0, 0], ["Cd", "3a", 0, 0, 0.4986], ["Te", "3a", 0, 0, 0.3725], ["Te", "3a", 0, 0, 0.8756]], "relaxed_in": "r²SCAN+rVV10", "starting_structure": "a calculated one from the Alexandria database"}, "ground_state": {"method": "r²SCAN+rVV10", "program": "dft", "energy_above_hull_meV_per_atom": 2, "band_gap_eV": 1.85, "band_gap_with_spin_orbit_eV": 1.59, "magnetic_order": "none"}, "notes_on_the_results": {"notes": ["With 2% less and more volume (steps of 0.02 in ln V), and the shape and atoms relaxed, the pressure changes by +0.85 and −0.77 GPa, which is a bulk modulus of 40.5 GPa. Each 1% of volume changes a by 0.33% and c by 0.34%.", "The r²SCAN+rVV10 gap changes by +69 meV when squeezed and by −69 meV when stretched, so dE/d ln V is −3.46 eV and dE/dP is 85.4 meV per GPa.", "The gap stays direct, so the least direct gap has nearly the same slope."]}, "run_times": {"this_property": ["r²SCAN+rVV10 relaxation in a fixed cell, 5 runs (4 atoms, 256 k-points): from 16 s (1 step) to 46 s (5 steps) on 4 vCPUs (AMD EPYC), summing to 2.5 min.", "r²SCAN+rVV10 single point with band energies, 3 runs (4 atoms, 64 k-points, bands at 39 k-points): 10 to 11 s each on 4 vCPUs (AMD EPYC), summing to 31 s.", "Together these used 12 vCPU-minutes."]}}